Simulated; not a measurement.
{"formula": "Ba2YFe3O8", "space_group": "P4/mmm", "property": "surface energy and band edges", "of": {"face": "(1 0 3)", "terminations": ["O, with O at 0.15 Å and O at 0.41 Å beneath it as cut", "O, with O at 0.26 Å and O at 0.83 Å beneath it as cut"]}, "method": {"name": "r²SCAN+U (U = 2.5 eV on Fe) on a slab, with HSE06 for the band edges that are marked so", "program": "dft"}, "notes": ["The cut parts a slightly buckled plane of atoms, and a face that ends in the whole plane can have very different values.", "The cut breaks 21.4 Ba–O (2.75 to 3.26 Å), 7.6 Fe–O (1.96 to 2.18 Å) and 3.1 Y–O (2.40 Å) bonds per nm², for the two new faces together.", "The slab's two sides differ, so its energy and stress are their means, and any pair of numbers is in the order of the terminations.", "With a U, the d or f electrons at a face may have several states, and no other was sought.", "The slab is bare and stoichiometric. A learned potential (PET-OMat) chose its cut and starting positions, from which r²SCAN+U relaxed it, with its middle held.", "The remaining notes are on the crystal's structure and ground state.", "In our tests on oxides, the gap in r²SCAN with a U missed measured ones by 0.5 eV on average, and was about as often too wide as too narrow.", "r²SCAN+U can choose the wrong magnetic order, or give one to a crystal that really has none."], "caution": "Some of these results are doubtful; see the notes after them.", "structure": {"cell": {"a": 3.924, "c": 11.835}, "sites": [["Ba", "2g", 0, 0, 0.3376], ["Y", "1a", 0, 0, 0], ["Fe", "1d", 0.5, 0.5, 0.5], ["Fe", "2h", 0.5, 0.5, 0.1599], ["O", "2e", 0, 0.5, 0.5], ["O", "2h", 0.5, 0.5, 0.3156], ["O", "4i", 0, 0.5, 0.1173]], "relaxed_in": "r²SCAN+U (U = 2.5 eV on Fe)", "starting_structure": "a calculated one from the Materials Project", "slab": {"atoms": 168, "thickness_A": 16.7, "surface_cell": {"a": 7.85, "b": 16.69, "gamma": 90.0}}}, "values": {"mean_surface_energy_J_per_m2": null, "ionisation_energy_eV": null, "electron_affinity_eV": null}, "ground_state": {"method": "r²SCAN+U", "program": "dft", "energy_above_hull_meV_per_atom": 1, "magnetic_order": "antiferromagnetic"}, "notes_on_the_results": {"notes": ["Those differ slightly, which adds to the error of any difference between the runs, and can by itself fail a check.", "The slab, or the cell that it's set against, may not have kept the crystal's state of spins and orbitals, since the slab has under a quarter of that cell's gap. So its figures are unreliable, and none is given as a value."], "on_the_method": {"known_error": "None applies, since it gives no value."}}, "run_times": {"this_property": ["The learned potential PET-OMat, first guess at the structure, which DFT may not use (28 atoms): 10 s on 4 vCPUs (AMD EPYC).", "The learned potential PET-OMat, screening and relaxations of candidate slabs, 8 runs: from 14 s (at most 96 atoms) to 6.2 min (at most 200 atoms, 7 faces) on 16 vCPUs (AMD EPYC), summing to 19 min.", "r²SCAN+U single point, 31 runs (spin-polarised): from 22 s (28 atoms, 63 k-points) to 24 min (168 atoms, 9 k-points, cell with vacuum) on 16 vCPUs (AMD EPYC), summing to 2.3 h.", "r²SCAN+U single point, 4 runs (28 atoms, spin-polarised): from 52 s to 79 s (both of those: 48 k-points) on 4 vCPUs (AMD EPYC), summing to 4.3 min.", "r²SCAN+U single point, 4 runs (spin-polarised, cell with vacuum): from 15 min (140 atoms, 35 k-points) to 48 min (168 atoms, 28 k-points) on 32 vCPUs (AMD EPYC), summing to 2.2 h.", "r²SCAN+U single point, 2 runs (140 atoms, spin-polarised, cell with vacuum): 22 min (9 k-points) and 1.8 h (49 k-points) on 32 vCPUs.", "r²SCAN+U relaxation in a fixed cell, 11 runs (spin-polarised, cell with vacuum): from 1.7 min (84 atoms, 6 k-points, 6 steps) to 24 min (168 atoms, 6 k-points, 9 steps) on 16 vCPUs (AMD EPYC), summing to 76 min.", "r²SCAN+U relaxation in a fixed cell, 2 runs (168 atoms, spin-polarised, cell with vacuum): 37 min (9 k-points, 17 steps) and 49 min (15 k-points, 9 steps) on 32 vCPUs (AMD EPYC).", "r²SCAN+U single point with band energies (168 atoms, 28 k-points, bands at 15 k-points, spin-polarised, cell with vacuum): 31 min on 32 vCPUs (AMD EPYC).", "r²SCAN+U single point with band energies (28 atoms, 25 k-points, bands at 1 k-point, spin-polarised): 27 s on 4 vCPUs (AMD EPYC).", "r²SCAN+U single point with band energies, 5 runs (spin-polarised, cell with vacuum): from 6.3 min (140 atoms, 6 k-points, bands at 14 k-points) to 18 min (168 atoms, 8 k-points, bands at 17 k-points) on 16 vCPUs (AMD EPYC), summing to 62 min.", "HSE06 single point with band energies (28 atoms, 25 k-points, bands at 2 k-points, spin-polarised): 63 s on 16 vCPUs (AMD EPYC).", "HSE06 single point, 2 runs (112 atoms, spin-polarised, cell with vacuum): 22 min (6 k-points) and 24 min (9 k-points) on 32 vCPUs (Intel Xeon).", "HSE06 single point, 4 runs (spin-polarised, cell with vacuum): from 3.4 min (84 atoms, 2 k-points) to 15 min (112 atoms, 3 k-points) on 16 vCPUs (AMD EPYC), summing to 29 min.", "Together these used 313 vCPU-hours.", "These runs were for 8 cuts of its faces together."]}}